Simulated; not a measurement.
{"formula": "Ba6Si2I3Br", "space_group": "C2/m", "property": "relaxed structure and formation energy", "method": {"name": "r²SCAN+rVV10", "program": "dft"}, "notes": ["A learned potential took the relaxation's first steps, and DFT finished it. No distortion of lower symmetry was looked for, except any that an order of spins or orbitals brings, so the crystal may be unstable against one.", "The values with spin–orbit coupling rest on a further run, with no atom moved. All the others leave it out.", "The hull is built from a list of measured and predicted phases of these elements, in the same method. Most of those were relaxed by a learned potential and then loosely by DFT, which in a few left the potential's cell as it was.", "A label such as Ba1 counts that element's sites, in the structure's order.", "Our list of phases has no other structure of this formula, so none was compared."], "caution": "Some of these results are doubtful; see the notes after them.", "structure": {"cell": {"a": 21.691, "b": 4.862, "c": 9.937, "beta": 105.26}, "sites": [["Ba", "4i", 0.1685, 0, 0.6129], ["Ba", "4i", 0.1767, 0, 0.0548], ["Ba", "4i", 0.4845, 0, 0.2536], ["Si", "4i", 0.3391, 0, 0.1804], ["I", "2a", 0, 0, 0], ["I", "4i", 0.3413, 0, 0.6723], ["Br", "2c", 0, 0, 0.5]], "relaxed_in": "r²SCAN+rVV10", "before_relaxation": {"source": "a calculated one from the Alexandria database", "space_group": "C2/m", "cell": {"a": 22.082, "b": 4.89, "c": 10.189, "beta": 105.22}, "sites": [["Ba", "4i", 0.17, 0, 0.6199], ["Ba", "4i", 0.1776, 0, 0.0546], ["Ba", "4i", 0.4818, 0, 0.2506], ["Si", "4i", 0.3378, 0, 0.1759], ["I", "2a", 0, 0, 0], ["I", "4i", 0.3415, 0, 0.6685], ["Br", "2c", 0, 0, 0.5]]}}, "values": {"formation_energy_eV_per_atom": -1.357, "energy_above_hull_meV_per_atom": 33, "cohesive_energy_eV_per_atom": 3.76, "band_gap_eV": 0.0, "states_at_fermi_level_per_eV_per_atom": 0.15, "unenhanced_sommerfeld_coefficient_mJ_per_K2_per_mol_of_atoms": 0.36, "density_g_per_cm3": 4.4, "volume_Å3_per_atom": 42.12, "magnetic_order": "none", "formation_energy_with_spin_orbit_eV_per_atom": -1.35, "band_gap_with_spin_orbit_eV": 0.0, "states_at_fermi_level_with_spin_orbit_per_eV_per_atom": 0.14, "dimensions_of_bonding": 3, "is_polar": false, "nearest_neighbours_Å": {"Ba–Si": 3.04, "Ba–Br": 3.4, "Ba–I": 3.58}, "neighbours": {"Ba1": "2 Si at 3.21 Å, 1 Br at 3.53 Å and 3 I (1 at 3.64 and 2 at 3.70 Å)", "Ba2": "3 Si (2 at 3.33 and 1 at 3.41 Å) and 3 I (1 at 3.73 and 2 at 3.74 Å)", "Ba3": "1 Si at 3.04 Å, 2 Br at 3.40 Å and 3 I (2 at 3.58 and 1 at 3.65 Å)", "Si": "6 Ba at 3.04 to 3.41 Å [octahedron, uneven bonds, angles 81 to 98°]", "I1": "6 Ba (4 at 3.58 and 2 at 3.73 Å) [IBa₆ octahedron, angles 80 to 100°]", "I2": "6 Ba at 3.64 to 3.74 Å [IBa₆ octahedron, angles 79 to 99°]", "Br": "6 Ba (4 at 3.40 and 2 at 3.53 Å) [BrBa₆ octahedron, angles 83 to 97°]"}, "lowest_mixture_of_other_formulas": [{"formula": "Ba3SiI2", "space_group": "Fddd", "share_of_atoms": 0.75, "formation_energy_eV_per_atom": -1.344, "structure_is_from": "the Materials Project"}, {"formula": "Ba3SiBr2", "space_group": "Fddd", "share_of_atoms": 0.25, "formation_energy_eV_per_atom": -1.527, "structure_is_by_analogy": true}], "energy_above_that_mixture_meV_per_atom": 33}, "notes_on_the_results": {"notes": ["The states at the Fermi level are averaged over about 0.1 eV. Its bands overlap so little that this average may be what gives it most of them, so they and the Sommerfeld coefficient are only rough.", "Through its 3 I and 1 Br, Ba1 shares edges with 5 Ba, and corners with 10 Ba (Ba–Br/I–Ba 79 to 180°). Through its 3 I, Ba2 shares edges with 3 Ba, and corners with 9 Ba (Ba–I–Ba 79 to 180°). Through its 3 I and 2 Br, Ba3 shares edges with 8 Ba, and corners with 9 Ba (Ba–Br/I–Ba 80 to 180°). That count leaves out Si.", "The formation energy is relative to bcc Ba, diamond Si, solid I₂ and solid Br₂.", "No moments survive from a start with parallel spins.", "Any gap is under 0.05 eV, as the valence and conduction bands touch or nearly do.", "With spin–orbit coupling it has no gap, as the valence and conduction bands touch. Without it there is none, as they touch.", "Its bands, in r²SCAN+rVV10, touch or overlap only slightly, and that functional can close a real gap."], "on_the_method": {"known_error": "On compounds with a large volume per atom in our tests, it missed measured formation enthalpies by 0.06 eV per atom and volumes by 1.7% on average. Its competing phases and elements may have used any of our builds. Put on one zero, their energies agreed within 0.13 meV per atom in nine of ten, but about one magnetic run in fifty ended in another state."}}, "run_times": {"relaxation_and_ground_state": ["The learned potential PET-MAD, first guess at the structure, which DFT may not use (12 atoms): 8 s on 4 vCPUs (AMD EPYC).", "r²SCAN+rVV10 single point (12 atoms, 24 k-points, spin-polarised): 33 s on 4 vCPUs (Intel Xeon).", "r²SCAN+rVV10 single point, 2 runs (12 atoms, 80 k-points, light settings): 10 s and 24 s (spin-polarised) on 16 vCPUs (Intel Xeon).", "r²SCAN+rVV10 relaxation, 2 runs (12 atoms): 12 s (200 k-points, 2 steps) and 28 s (96 k-points, 7 steps) on 16 vCPUs.", "r²SCAN+rVV10 single point with band energies, 3 runs (12 atoms, 96 k-points): from 17 s (bands at 11 k-points) to 32 s (bands at 156 k-points) on 16 vCPUs (Intel Xeon), summing to 71 s.", "r²SCAN+rVV10 single point with density of states (12 atoms, 36 k-points, 288-point k-mesh for the density of states): 27 s on 16 vCPUs (Intel Xeon).", "r²SCAN+rVV10+SOC single point with density of states (12 atoms, 36 k-points, 288-point k-mesh for the density of states): 5.0 min on 16 vCPUs (Intel Xeon).", "r²SCAN+rVV10+SOC single point with band energies (12 atoms, 36 k-points, bands at 12 k-points): 44 s on 16 vCPUs (Intel Xeon).", "Together these used 2.3 vCPU-hours."]}}